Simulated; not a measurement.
{"formula": "ScPd5Au2", "space_group": "Pbam", "property": "optical response and colour of a metal", "method": {"name": "r²SCAN", "program": "dft", "known_error": "In our tests on 21 metals, its reflectance near 633 nm missed the measured one by 4 percentage points in the median, but by 19 to 28 in copper, TiN and AuAl₂, and in an earlier test by 38 in VN."}, "notes": ["The spectrum is that of independent particles, without local fields or spin–orbit coupling. The free electrons' damping isn't calculated, but taken as 0.1 eV. The transitions between bands are smeared by 0.1 eV, and their lifetimes, which would smooth peaks and dips, are left out.", "A reflectance is a flat surface's at normal incidence, and the colour is that of its mirror reflection in daylight. They and ε are means over polarisations. The film is free-standing and has that mean ε, and the sunlight is AM1.5G. The sphere is far smaller than the wavelength, and a value for a range is a mean over photon energy.", "r²SCAN puts the filled d bands of Au too high, so any transitions from them begin too low, in a true metal by some tenths of an eV.", "The lowest plasmon is taken as the first energy at which ε₁ rises through zero with an ε₂ under 2, or under 5 if that zero is sharp."], "values": {"unscreened_plasma_energy_of_free_electrons_eV": 3.95, "least_unscreened_plasma_energy_over_polarisations_eV": 3.07, "polarisation_of_plasmon_and_onset": "along a", "lowest_plasmon_eV": null, "interband_onset_eV": null, "reflectance_percent": {"450 nm": 56, "550 nm": 56, "633 nm": 61, "650 nm": 61}, "permittivity_at_633_nm": {"ε1": -5.1, "ε2": 22}, "interband_ε2": {"0.5 eV": 59, "0.75 eV": 50, "1 eV": 48, "1.25 eV": 41, "1.5 eV": 32, "2 eV": 21, "3 eV": 15, "5 eV": 5.7}, "plasmonic_quality_−ε1/ε2_at_633_nm": 0.23, "colour_CIELAB": {"L*": 80, "a*": 3, "b*": 2, "C*": 3}, "sunlight_absorbed_by_an_opaque_piece_percent": 38, "daylight_through_a_10_nm_film_percent": 23, "width_of_hyperbolic_range_eV": 0.0, "absorption_of_a_small_sphere_in_water_um2_per_um3": {"400 to 700 nm": 15, "700 to 1350 nm": 4.1}, "mean_interband_ε2_from_800_to_2500_nm": 46}, "structure": {"cell": {"a": 5.603, "b": 11.21, "c": 4.056}, "sites": [["Sc", "2a", 0, 0, 0], ["Pd", "2c", 0, 0.5, 0], ["Pd", "4g", 0.0169, 0.2461, 0], ["Pd", "4h", 0.2352, 0.8786, 0.5], ["Au", "4h", 0.233, 0.6278, 0.5]], "relaxed_in": "r²SCAN", "starting_structure": "a calculated one from the Open Quantum Materials Database"}, "ground_state": {"method": "r²SCAN", "program": "dft", "energy_above_hull_meV_per_atom": 3, "magnetic_order": "none"}, "notes_on_the_results": {"notes": ["The free electrons' plasma energy is 3.95 eV (4.6 along a, 4.0 along b and 3.1 along c). The plasmon is given for light polarised along a, where the crystal conducts best. That polarisation's ε₁ first rises through zero at 2.49 eV, but with an ε₂ of 15 that is too damped to count as a plasmon. That polarisation has no plasmon up to 24 eV.", "For light polarised along a, the ε₂ of the transitions between bands is already over 1 at 0.3 eV, the lowest energy that is looked at, so no onset is given.", "At 633 nm, depending on the polarisation, it reflects 57% along a, 60% along b and 65% along c, a contrast of 7 points by the unrounded values.", "The absorption of a small sphere of it in water has no strong, clear peak between 0.5 and 5 eV, but rises to 92 μm² per μm³ by 5 eV. The sphere's plasmon needs ε₁ near −3.5 and a small ε₂.", "From 0.3 eV, the lowest energy that is looked at, to 1.92 eV, ε₁ is negative for one polarisation and positive for another, and that is the widest of several such stretches. But to count as hyperbolic it has to be larger in size than ε₂ in both, and no such range is 0.05 eV wide. Within that stretch it comes nearest at 0.45 eV, where ε is −74 + 70i along a, −38 + 70i along b and 30 + 87i along c."]}, "run_times": {"this_property": ["r²SCAN single point with independent-particle optics (16 atoms, 240 k-points, 120-point k-mesh for the optics, 279 bands, k·p interpolation between the k-points): 5.1 min on 4 vCPUs (Intel Xeon)."]}}